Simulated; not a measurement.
{"material": "amorphous SiO₂/largely crystalline HfO₂ with an oxide layer of 50% Ge and 50% Tl", "family": "dipole layers between amorphous silica and largely crystalline hafnia", "design": {"dopant": "Tl", "codopant": "Ge", "share": 50}, "added_cations_1e14_per_cm2": {"Ge": 3.63, "Tl": 3.63}, "method": "Learned potentials made this structure. NEP89 quenched the two films, and PET-MAD relaxed them, and then, with every mass set to 25 u, melted the middle of the stack at 5000 K, held it at 3200 K for 4.5 ps, cooled it to 1400 K in 9 ps and then to 100 K, and relaxed it. r²SCAN at 500 eV (PAW, Γ point, dipole correction) then relaxed it for up to 12 steps, towards 0.12 eV/Å. Atoms tagged 0 stayed where the potentials put them, and those tagged 2 moved as one body. The undoped stacks' and crystalline oxides' values were calculated beforehand in the DFT code, with the same PAW files. A threshold shift is the vacuum step of a blank, which is the same stack with a layer of HfO₂, less this stack's.", "check_against_measurements": "This method missed its check: for six elements, differences between mean shifts were 0.32 V off, where 0.25 was allowed and predicting no change gives 0.44. That supports a large change's direction, and not its size. The other quantities are unchecked. No measured shift was compared for Ge. No measured shift was compared for Tl.", "limits": "There is no silicon channel, gate metal or fixed charge, and the layer was put at the interface by hand. The potentials have no explicit long-range electrostatics. PET-MAD's energies favour large dipoles more than r²SCAN's do, so it probably exaggerates differences between layers. The slab's free faces can set its gap. The melt's height is fixed by an assumed volume for each oxide, which the added thickness mostly repeats.", "note": "This is one small glass. Its step scatters from glass to glass by 0.6 to 1.2 V, depending on the layer, so only the mean of many is a prediction. A state's shares are as the DFT code divides it among the atoms, and another division would give other shares.", "zero_of_the_shifts": "The blank only adds HfO₂ to HfO₂, which should shift nothing, yet its vacuum step lies 0.26 ± 0.05 V from that of the stack with no layer, for an unknown cause. So the zero of these shifts is unsure by about that much, and those from the blank were mostly more negative than the measured ones.", "threshold_shift_of_all_cells_V": {"mean": -0.809, "standard_error": 0.084, "cells": 128, "mean_from_the_stack_with_no_layer": -0.544}, "r2SCAN": {"vacuum_step_hafnia_less_silica_eV": -1.049, "slab_gap_eV": 3.79, "highest_filled_state_shares": {"O": 0.64, "Si": 0.02, "Hf": 0.01, "Tl": 0.32, "Ge": 0.0}, "lowest_empty_state_shares": {"O": 0.47, "Si": 0.01, "Hf": 0.5, "Tl": 0.01, "Ge": 0.01}, "threshold_shift_V": -0.522, "largest_force_left_eV_per_angstrom": 0.059, "dopants": {"Ge": {"effective_coordination_number": 3.98, "oxygen_bond_angstrom": 1.758, "share_of_its_oxygens_on_Si": 0.44, "share_of_its_oxygens_on_Hf": 0.56}, "Tl": {"effective_coordination_number": 3.79, "oxygen_bond_angstrom": 2.682, "share_of_its_oxygens_on_Si": 0.46, "share_of_its_oxygens_on_Hf": 0.69}}, "Si_O_Si_bridges": 41, "oxygens_on_one_Si": 14, "O_O_bonds": 0}, "structure_from_the_learned_potentials": {"cell_angstrom": [10.5, 10.5, 29.0], "elements": "O Si Si O O Si Si O O Si O O O O O O Si Si O O O O O Si O O O O O Si O O Si Si Si O O O O O Si O Si O O Si O Si O O O O O O Si Si Si O Si O Si O O O O O Si Si Si O O O O O O O Hf O O Hf Hf O Hf O Hf O O Hf O O O Hf O O Hf O Hf O O Hf O O O O Hf O O O Hf Hf O O O Hf O Hf O Hf O O O Hf O Hf O Hf O O O Hf O O Hf O O Hf O Hf O O O Hf O O O Tl O O Ge Tl O O Ge Tl O O Tl O O O Ge Ge", "tags": "011101101001001000001100111100000101100011010011010001100011010011011000122121121211212112122221111211222212211222212111211221121211122122112122111111111111111111", "positions_angstrom": [[3.617, 1.126, 7.305], [8.913, 1.382, 11.942], [6.587, 0.505, 10.796], [7.179, 0.796, 9.321], [2.63, 7.328, 5.478], [8.987, 4.348, 12.092], [3.399, 0.789, 11.19], [6.095, 4.151, 5.715], [8.406, 8.295, 13.019], [1.507, 3.139, 6.101], [9.418, 0.23, 5.932], [2.128, 8.512, 9.827], [2.141, 4.634, 5.862], [0.182, 6.115, 5.924], [6.065, 3.041, 10.144], [10.441, 2.784, 5.769], [6.279, 2.517, 5.906], [1.749, 6.162, 6.254], [7.219, 9.412, 6.784], [8.988, 1.961, 7.855], [2.568, 10.004, 11.651], [7.384, 4.492, 11.995], [2.459, 2.173, 5.204], [8.832, 9.543, 6.885], [5.357, 5.454, 10.492], [8.005, 6.276, 15.965], [0.583, 6.888, 10.698], [10.481, 8.993, 14.615], [9.32, 8.074, 6.488], [2.61, 7.685, 8.574], [4.846, 8.746, 6.245], [6.202, 2.205, 7.504], [6.778, 5.261, 6.706], [7.566, 8.162, 11.615], [9.443, 6.507, 6.86], [9.507, 1.131, 10.438], [3.628, 3.574, 14.832], [1.699, 2.822, 7.696], [9.465, 6.393, 8.492], [7.808, 2.2, 5.454], [9.767, 9.247, 13.186], [6.44, 8.595, 16.751], [3.26, 8.761, 6.022], [9.592, 4.854, 10.695], [5.09, 1.649, 5.189], [9.194, 1.832, 6.23], [2.918, 1.593, 9.832], [1.719, 8.493, 11.401], [9.324, 9.931, 8.383], [8.36, 7.179, 10.628], [3.969, 6.852, 8.888], [2.619, 8.9, 7.499], [6.53, 4.688, 8.206], [9.347, 0.326, 13.08], [5.976, 4.199, 11.296], [3.077, 2.262, 8.332], [6.088, 8.315, 7.151], [6.265, 6.781, 6.661], [9.705, 6.399, 10.098], [9.468, 2.824, 12.403], [3.602, 1.123, 5.674], [3.294, 1.761, 12.52], [8.343, 5.433, 6.361], [1.749, 6.509, 7.862], [4.994, 0.397, 10.956], [5.973, 7.69, 11.528], [5.746, 3.326, 8.582], [8.777, 0.838, 9.016], [3.359, 9.759, 18.144], [5.972, 8.356, 8.784], [3.092, 10.142, 5.171], [4.138, 3.494, 8.432], [2.211, 0.122, 19.046], [0.229, 7.936, 21.805], [0.278, 9.688, 23.76], [5.892, 5.766, 17.564], [1.644, 9.686, 22.285], [5.105, 6.439, 15.232], [7.281, 1.513, 11.89], [6.892, 2.679, 22.304], [9.408, 6.123, 17.67], [5.481, 0.934, 21.815], [7.531, 9.193, 18.309], [9.328, 9.86, 17.627], [9.484, 4.43, 23.396], [0.236, 7.414, 16.996], [8.336, 9.683, 23.825], [4.228, 6.991, 20.208], [8.272, 2.338, 15.776], [8.004, 4.429, 22.017], [0.407, 0.891, 16.358], [6.892, 6.18, 22.303], [3.079, 9.684, 23.82], [8.338, 6.183, 23.825], [1.643, 2.685, 22.282], [6.696, 9.848, 20.032], [2.283, 4.796, 18.742], [6.808, 2.729, 20.134], [9.339, 5.049, 13.508], [6.896, 9.681, 22.299], [7.178, 0.911, 17.755], [4.997, 3.797, 12.489], [5.522, 2.679, 23.776], [5.477, 4.429, 21.817], [1.642, 6.186, 22.285], [2.758, 7.936, 22.001], [6.242, 6.289, 20.241], [8.007, 7.931, 22.012], [9.482, 7.932, 23.395], [6.279, 2.067, 16.204], [9.818, 4.5, 16.406], [5.478, 7.925, 21.816], [8.337, 2.679, 23.829], [9.485, 0.933, 23.394], [5.523, 6.178, 23.776], [4.523, 4.738, 16.254], [0.227, 4.434, 21.804], [5.722, 1.118, 19.558], [1.455, 2.963, 20.141], [8.236, 4.722, 18.95], [0.28, 2.685, 23.761], [6.167, 4.536, 19.289], [9.659, 2.187, 19.002], [4.226, 4.433, 23.397], [5.522, 9.682, 23.766], [9.722, 3.843, 19.972], [0.254, 5.144, 18.918], [2.761, 0.934, 21.999], [2.522, 9.313, 16.829], [4.226, 7.932, 23.397], [4.195, 5.082, 19.347], [3.901, 8.465, 18.994], [9.254, 1.384, 17.31], [2.757, 4.438, 22.001], [0.278, 6.183, 23.762], [0.543, 9.337, 16.485], [0.232, 0.939, 21.803], [4.227, 0.932, 23.396], [5.353, 1.458, 14.54], [2.434, 2.946, 17.79], [8.009, 0.932, 22.009], [8.367, 4.41, 15.142], [3.08, 2.684, 23.812], [3.08, 6.186, 23.817], [2.286, 6.295, 20.224], [1.114, 2.64, 14.78], [5.42, 3.212, 17.601], [2.558, 7.478, 12.345], [5.373, 7.112, 9.927], [1.336, 6.246, 14.838], [0.269, 9.005, 11.973], [4.629, 0.255, 17.964], [2.502, 1.871, 19.159], [4.241, 8.664, 13.69], [4.044, 2.078, 19.919], [6.382, 3.946, 15.327], [2.222, 5.194, 11.364], [2.812, 5.481, 16.972], [7.435, 9.668, 11.123], [8.316, 7.48, 18.608], [4.404, 2.593, 13.599], [6.381, 6.926, 16.329]]}, "structure_after_r2SCAN": {"cell_angstrom": [10.5, 10.5, 29.0], "elements": "O Si Si O O Si Si O O Si O O O O O O Si Si O O O O O Si O O O O O Si O O Si Si Si O O O O O Si O Si O O Si O Si O O O O O O Si Si Si O Si O Si O O O O O Si Si Si O O O O O O O Hf O O Hf Hf O Hf O Hf O O Hf O O O Hf O O Hf O Hf O O Hf O O O O Hf O O O Hf Hf O O O Hf O Hf O Hf O O O Hf O Hf O Hf O O O Hf O O Hf O O Hf O Hf O O O Hf O O O Tl O O Ge Tl O O Ge Tl O O Tl O O O Ge Ge", "tags": "011101101001001000001100111100000101100011010011010001100011010011011000122121121211212112122221111211222212211222212111211221121211122122112122111111111111111111", "positions_angstrom": [[3.617, 1.126, 7.305], [8.862, 1.436, 11.924], [6.536, 0.539, 10.774], [7.152, 0.793, 9.298], [2.63, 7.328, 5.478], [8.92, 4.382, 12.079], [3.328, 0.785, 11.154], [6.095, 4.151, 5.715], [8.338, 8.322, 12.981], [1.507, 3.139, 6.101], [9.418, 0.23, 5.932], [2.034, 8.443, 9.816], [2.141, 4.634, 5.862], [0.182, 6.115, 5.924], [6.069, 3.046, 10.139], [10.441, 2.784, 5.769], [6.279, 2.517, 5.906], [1.749, 6.162, 6.254], [7.219, 9.412, 6.784], [8.988, 1.961, 7.855], [2.538, 9.967, 11.578], [7.297, 4.446, 12.095], [2.459, 2.173, 5.204], [8.832, 9.543, 6.885], [5.409, 5.474, 10.461], [7.74, 6.488, 15.773], [0.44, 6.94, 10.79], [10.358, 9.048, 14.564], [9.32, 8.074, 6.488], [2.61, 7.685, 8.574], [4.846, 8.746, 6.245], [6.202, 2.205, 7.504], [6.778, 5.261, 6.706], [7.474, 8.193, 11.6], [9.443, 6.507, 6.86], [9.469, 1.144, 10.434], [3.457, 3.66, 14.724], [1.699, 2.822, 7.696], [9.465, 6.393, 8.492], [7.808, 2.2, 5.454], [9.666, 9.313, 13.134], [6.15, 8.809, 16.56], [3.26, 8.761, 6.022], [9.458, 4.885, 10.658], [5.09, 1.649, 5.189], [9.194, 1.832, 6.23], [2.861, 1.582, 9.798], [1.598, 8.477, 11.382], [9.324, 9.931, 8.383], [8.234, 7.204, 10.582], [3.969, 6.852, 8.888], [2.619, 8.9, 7.499], [6.53, 4.688, 8.206], [9.243, 0.38, 13.074], [5.929, 4.2, 11.289], [3.077, 2.262, 8.332], [6.088, 8.315, 7.151], [6.265, 6.781, 6.661], [9.606, 6.433, 10.103], [9.435, 2.873, 12.373], [3.602, 1.123, 5.674], [3.131, 1.778, 12.45], [8.343, 5.433, 6.361], [1.749, 6.509, 7.862], [4.943, 0.452, 10.943], [5.881, 7.735, 11.538], [5.746, 3.326, 8.582], [8.754, 0.835, 9.01], [3.092, 10.013, 17.936], [5.972, 8.356, 8.784], [3.092, 10.142, 5.171], [4.138, 3.494, 8.432], [1.907, 0.36, 18.804], [-0.136, 8.21, 21.613], [-0.087, 9.961, 23.568], [5.624, 5.99, 17.386], [1.279, 9.96, 22.093], [4.856, 6.62, 15.043], [7.234, 1.547, 11.86], [6.528, 2.953, 22.111], [9.083, 6.358, 17.538], [5.116, 1.208, 21.623], [7.203, 9.425, 18.146], [9.017, 10.056, 17.482], [9.12, 4.704, 23.203], [-0.029, 7.625, 16.977], [7.972, 9.957, 23.633], [3.884, 7.257, 20.032], [8.003, 2.514, 15.618], [7.639, 4.703, 21.824], [0.151, 1.058, 16.253], [6.528, 6.454, 22.111], [2.714, 9.958, 23.627], [7.974, 6.457, 23.633], [1.279, 2.959, 22.09], [6.35, 10.106, 19.86], [1.952, 5.06, 18.54], [6.472, 2.984, 19.963], [9.271, 5.158, 13.447], [6.531, 9.955, 22.107], [6.898, 1.138, 17.622], [4.839, 3.83, 12.388], [5.158, 2.953, 23.584], [5.112, 4.702, 21.625], [1.278, 6.46, 22.093], [2.394, 8.21, 21.809], [5.894, 6.558, 20.058], [7.642, 8.205, 21.82], [9.118, 8.206, 23.203], [6.015, 2.265, 16.085], [9.465, 4.67, 16.353], [5.114, 8.199, 21.624], [7.972, 2.953, 23.636], [9.12, 1.206, 23.202], [5.158, 6.451, 23.584], [4.268, 4.942, 16.099], [-0.138, 4.708, 21.611], [5.396, 1.383, 19.372], [1.133, 3.216, 19.943], [7.901, 4.977, 18.812], [-0.085, 2.959, 23.568], [5.832, 4.793, 19.129], [9.355, 2.441, 18.801], [3.861, 4.707, 23.205], [5.157, 9.955, 23.574], [9.38, 4.08, 19.796], [-0.074, 5.392, 18.786], [2.396, 1.207, 21.807], [2.291, 9.504, 16.631], [3.861, 8.206, 23.205], [3.857, 5.36, 19.131], [3.623, 8.748, 18.83], [8.978, 1.566, 17.147], [2.392, 4.712, 21.809], [-0.086, 6.457, 23.569], [0.295, 9.516, 16.425], [-0.133, 1.213, 21.611], [3.862, 1.206, 23.204], [5.179, 1.536, 14.431], [2.067, 3.184, 17.563], [7.645, 1.206, 21.816], [8.112, 4.578, 15.006], [2.715, 2.958, 23.62], [2.715, 6.46, 23.624], [1.949, 6.567, 20.024], [0.957, 3.018, 15.008], [5.13, 3.427, 17.474], [2.426, 7.502, 12.377], [5.365, 7.13, 9.925], [1.052, 6.492, 14.621], [0.19, 9.117, 11.928], [4.347, 0.519, 17.744], [2.158, 2.121, 18.946], [4.083, 8.833, 13.679], [3.698, 2.322, 19.704], [6.127, 4.134, 15.214], [2.174, 5.212, 11.353], [2.526, 5.673, 16.761], [7.361, 9.692, 11.104], [7.96, 7.711, 18.444], [4.21, 2.65, 13.506], [6.123, 7.136, 16.144]]}, "run_times": ["melt and quench of 2 cells with the learned potential PET-MAD, 64 runs (162 atoms): 2,270 to 5,699 s each on 4 vCPUs (AMD EPYC, Intel Xeon).", "r²SCAN relaxation, 128 runs (162 atoms): 89 to 699 s each on 16 vCPUs (AMD EPYC, Intel Xeon).", "HSE06 single point, 4 runs (162 atoms): 408 to 1,136 s each on 16 vCPUs (AMD EPYC, Intel Xeon)."]}